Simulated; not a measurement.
{"formula": "C2H6AlF4N5", "space_group": "Fdd2", "property": "band gap", "method": {"name": "HSE06, without phonons or spin–orbit coupling, but for the values that name the coupling", "program": "dft"}, "notes": ["Coordinates of k are in the reciprocal axes of the conventional cell."], "structure": {"cell": {"a": 20.472, "b": 35.799, "c": 3.597}, "sites": [["Al", "16b", 0.0668, 0.0139, 0.038], ["C", "16b", 0.0158, 0.3309, 0.8319], ["C", "16b", 0.0588, 0.3868, 0.9039], ["N", "16b", -0.001, 0.1109, 0.2375], ["N", "16b", 0.012, 0.2936, 0.8467], ["N", "16b", 0.0275, 0.146, 0.189], ["N", "16b", 0.0697, 0.35, 0.96], ["N", "16b", 0.0985, 0.4142, 0.0049], ["H", "16b", 0.0255, 0.0878, 0.1683], ["H", "16b", 0.0329, 0.2183, 0.3202], ["H", "16b", 0.0449, 0.2796, 1.0041], ["H", "16b", 0.0877, 0.4407, 0.9337], ["H", "16b", 0.1092, 0.3376, 0.0868], ["H", "16b", 0.1085, 0.1585, 0.8867], ["F", "16b", 0.0208, 0.4695, 0.5419], ["F", "16b", 0.0633, 0.0138, 0.5384], ["F", "16b", 0.0911, 0.061, 0.0472], ["F", "16b", 0.1071, 0.2429, 0.2782]], "relaxed_in": "r²SCAN+rVV10", "starting_structure": "a measured one from the Crystallography Open Database"}, "values": {"band_gap_eV": 5.72, "gap_type": "indirect", "valence_top_at": "Γ", "conduction_bottom_at": "zone-boundary point k = (0.5, 0.5, 0.5)", "least_direct_gap_eV": 5.79, "least_direct_gap_at": "Γ", "band_gap_with_spin_orbit_eV": 5.72}, "ground_state": {"method": "r²SCAN+rVV10", "program": "dft", "energy_above_hull_meV_per_atom": 91, "band_gap_eV": 4.73, "magnetic_order": "none"}, "notes_on_the_results": {"notes": ["Spin–orbit coupling doesn't change the gap in r²SCAN on this structure, and so is taken not to change HSE06's."], "on_the_method": {"known_error": "In our tests on ten ionic halides to which it gave 4 to 6 eV, HSE06 was 1.1 to 2.6 eV narrower than the measured band gap."}}, "run_times": {"this_property": ["HSE06 single point with band energies (72 atoms, 24 k-points, bands at 1 k-point): 67 s on 32 vCPUs (Intel Xeon).", "r²SCAN single point, 2 runs (72 atoms): 21 s (40 k-points) and 43 s (96 k-points) on 16 vCPUs (AMD EPYC).", "r²SCAN single point with band energies, 2 runs (72 atoms, 40 k-points): 28 s (bands at 12 k-points) and 39 s (bands at 30 k-points) on 16 vCPUs (AMD EPYC).", "r²SCAN+SOC single point with band energies (72 atoms, 40 k-points, with a search for the band edges over many further k-points): 3.2 min on 16 vCPUs (AMD EPYC).", "Together these used 2.0 vCPU-hours.", "Of these, the runs added for a study of the band edges with spin–orbit coupling (methods run: r²SCAN, r²SCAN+SOC) used 87 vCPU-minutes.", "A calculation may also rest on runs that weren't added for it."]}}